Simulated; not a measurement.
{"formula": "C8H20Cl4N2Pb", "space_group": "P2_1/c", "property": "point defect", "of": {"defect": "H vacancy", "site": ["H", "4e", 0.481, 0.7075, 0.2789]}, "method": {"name": "HSE06 supercell at one k-point, with the atoms held where r²SCAN+rVV10 left them after a search in PBEsol, and corrected for its size", "program": "VASP 6.6.1, with our DFT code for the band gap and the permittivities, and pydefect 0.10.1 for the correction"}, "notes": ["Only the nearest neighbours are listed, so longer bonds may be left out.", "In such a compound of Pb, HSE06's gap may be too wide as well as too narrow, and the levels' depths err with it.", "The remaining notes are on the crystal's structure and ground state.", "Without spin–orbit coupling, the gap in r²SCAN+rVV10 of a halide of Tl or Pb is typically about 10% too narrow.", "With spin–orbit coupling a gap in r²SCAN+rVV10 is usually too narrow, so it needn't be nearer the real one than the gap without."], "caution": "Some of these results are doubtful; see the notes after them.", "structure": {"cell": {"a": 12.918, "b": 7.61, "c": 8.031, "beta": 107.19}, "sites": [["N", "4e", 0.1915, 0.0264, 0.5289], ["H", "4e", 0.1252, 0.5235, 0.059], ["H", "4e", 0.178, 0.0255, 0.3956], ["H", "4e", 0.2014, 0.157, 0.5683], ["H", "4e", 0.2682, 0.7165, 0.0946], ["H", "4e", 0.3298, 0.618, 0.4059], ["H", "4e", 0.3404, 0.1006, 0.8361], ["H", "4e", 0.3945, 0.1088, 0.5394], ["H", "4e", 0.4118, 0.6057, 0.9652], ["H", "4e", 0.481, 0.7075, 0.2789], ["H", "4e", 0.4739, 0.5117, 0.6758], ["Pb", "2a", 0, 0, 0], ["C", "4e", 0.2898, 0.5778, 0.1153], ["C", "4e", 0.3492, 0.5379, 0.307], ["C", "4e", 0.3933, 0.5314, 0.0687], ["C", "4e", 0.4562, 0.57, 0.2614], ["Cl", "4e", 0.0433, 0.6917, 0.2179], ["Cl", "4e", 0.2253, 0.0748, 0.1506]], "relaxed_in": "r²SCAN+rVV10", "starting_structure": "a measured one from the Crystallography Open Database"}, "values": {"host_band_gap_eV": 3.9, "stable_charges": [1, 0], "further_charges_may_be_stable": true, "transition_levels": [{"charges": "+1/0", "above_valence_band_eV": 0.94, "below_conduction_band_eV": 2.95}]}, "ground_state": {"method": "r²SCAN+rVV10", "program": "our DFT code", "energy_above_hull_meV_per_atom": 116, "magnetic_order": "none"}, "notes_on_the_results": {"notes": ["By its imaginary polar vibration the perfect crystal would distort at 0 K, and these numbers are for the undistorted form.", "Charges from +3 to −1 were calculated, in a supercell of 140 atoms whose images lie 11.1 Å apart. There, at one mean-value k-point, away from Γ, VASP relaxed eleven defect structures with PBEsol, and then, with r²SCAN+rVV10, the best at each charge that the defect held. A relaxation stops, often at its first step in the second functional, once it is predicted to gain under 4 meV more in the first or 8 meV in the second, and that gain is counted. One that runs out of steps may have up to 50 meV left. The size correction (after Kumagai and Oba) uses a static permittivity taken as 4.4 to 8.5 by axis. In our DFT code's perturbation theory with r²SCAN a polar vibration is imaginary, at 24i cm⁻¹, so the crystal has no static permittivity of its own, and that vibration is taken as real and very soft. Of three sites it is on the one that is lowest at a charge of +1, by 0.52 and 1.58 eV in PBEsol. Its other charges were started only there, and on another site its levels may differ. Of the ten sites that H has, only three were calculated.", "VASP then ran HSE06 on three of the defect's structures and on the perfect cell, with the atoms held. Those are the states that were stable in r²SCAN or might become so, and the hybrid hasn't tested any other charge. The valence-band top is the perfect cell's highest level, moved by r²SCAN's step from its k-point to the true top, and the gap of 3.9 eV is HSE06's by our DFT code. These values leave out spin–orbit coupling, which narrows the ground state's gap by 0.84 eV.", "As the Fermi level rises through the gap, the defect's charge seems to go from +1 to 0. (+1/0) lies 0.94 eV above the valence-band top and 2.95 eV below the conduction-band bottom. No negative state was found to be stable in the gap (though −1 misses by under 0.01 eV).", "Counting from the valence-band top, the study from r²SCAN+rVV10's energies, in the same gap, has (+1/0) at 0.68 eV; (0/−1) at 3.82 eV.", "At a charge of +1, one H atom nearby moves 1.2 Å away from the site, and then has 1 Cl at 1.33 Å, while 4 other H atoms move 0.6 to 0.9 Å. At a charge of 0, with one unpaired electron and 71% of the atoms' spin on one C, its nearest C (at first 1.09 Å away) moves about 0.25 Å outwards.", "The study in r²SCAN has these doubts, which the hybrid hasn't tested. A separate search, for the crystal's doping limits, found this defect lower, with a formation energy at the valence-band top of 3.08 eV at a charge of −1, though perhaps on another site. So a stable charge or a level may be missing or wrong here."], "on_the_method": {"known_error": "This sort of defect wasn't checked systematically, but donors' levels deeper than 0.1 eV were 0.3 eV from measured ones on average, and anion vacancies' 0.5 eV."}}, "run_times": {"this_property": ["Our DFT code, r²SCAN single point, 2 runs (70 atoms): 8 s (12 k-points) and 20 s (60 k-points) on 16 vCPUs (AMD EPYC).", "Our DFT code, r²SCAN single point with band energies, 2 runs (70 atoms, 12 k-points): 11 s (bands at 10 k-points) and 22 s (bands at 44 k-points) on 16 vCPUs (AMD EPYC).", "Our DFT code, HSE06 single point with band energies (70 atoms, 12 k-points, bands at 1 k-point): 2.5 min on 32 vCPUs (AMD EPYC).", "Our DFT code, r²SCAN single point with band energies (70 atoms, 24 k-points, bands at 4 k-points): 26 s on 16 vCPUs (Intel Xeon).", "Our DFT code, r²SCAN DFPT Γ-point phonons, permittivity and Born charges with their ground state (70 atoms, 12 k-points, further k-points of its own for the field's response): 2.1 min on 16 vCPUs (AMD EPYC).", "pydefect, finite-size charge corrections, 12 runs: 2 to 4 s each on 4 vCPUs, summing to 35 s.", "Its runs, timed or not, include those on the perfect crystal, and the semilocal search for the defect's structures."]}}